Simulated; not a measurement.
{"formula": "Sc2HfRu3", "space_group": "P4/mmm", "property": "plasma frequency and Fermi velocity", "method": {"name": "r²SCAN", "program": "The DFT code and BoltzTraP2 26.3.1", "known_error": "In our tests on 28 metals, its plasma frequencies missed the measured ones by 13% in the median and were mostly too high, most of all in the magnets Fe and FeSn, at 1.7 and 2.6 times the measured."}, "notes": ["BoltzTraP2 interpolated the bands from 1265 irreducible k-points. The sums over the Fermi surface are at 300 K, without spin–orbit coupling. The plasma frequency is Drude's, unscreened. All electrons are taken to have one mean free path λ, which isn't calculated. Correlations that make electrons heavier are left out."], "structure": {"cell": {"a": 3.205, "c": 9.618}, "sites": [["Sc", "2g", 0, 0, 0.3358], ["Hf", "1a", 0, 0, 0], ["Ru", "1d", 0.5, 0.5, 0.5], ["Ru", "2h", 0.5, 0.5, 0.1637]], "relaxed_in": "r²SCAN", "starting_structure": "a calculated one from the Alexandria database"}, "values": {"plasma_frequency_eV": 6.32, "rms_fermi_velocity_1e5_m_per_s": 6.91, "resistivity_times_mean_free_path_1e-16_ohm_m2": 9.04, "lowest_plasma_frequency_eV": 6.24, "highest_plasma_frequency_eV": 6.37, "resistivity_times_mean_free_path_along_best_axis_1e-16_ohm_m2": 8.91, "resistivity_times_mean_free_path_along_worst_axis_1e-16_ohm_m2": 9.32}, "ground_state": {"method": "r²SCAN", "program": "dft", "energy_above_hull_meV_per_atom": 4, "magnetic_order": "none"}, "notes_on_the_results": {"notes": ["The plasma frequency is 6.37 eV in the ab plane and 6.24 along c, with a root mean square of 6.32. On their own k-mesh, these sums have 0.53 states per eV and atom at the Fermi level.", "The resistivity times λ is 8.91 × 10⁻¹⁶ Ω m² in the ab plane and 9.32 along c, with a harmonic mean of 9.04."]}, "run_times": {"this_property": ["r²SCAN single point with band energies, 5 runs (6 atoms, 432 k-points): from 13 s (bands at 84 k-points) to 29 s (bands at 320 k-points) on 4 vCPUs (AMD EPYC), summing to 99 s.", "r²SCAN single point with band energies, 2 runs (6 atoms, 432 k-points): 10 s (bands at 484 k-points) and 15 s (bands at 1,265 k-points) on 16 vCPUs (AMD EPYC).", "BoltzTraP2, band interpolation and Boltzmann transport, 4 runs (6 atoms, 7 bands): from 15 s (198 irreducible k-points) to 28 s (1,265 irreducible k-points) on 4 vCPUs (AMD EPYC), summing to 79 s.", "Together these used 19 vCPU-minutes."]}}